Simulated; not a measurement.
{"formula": "BaV2O6·H2O", "space_group": "P2_12_12_1", "property": "relaxed structure and ground state", "method": {"name": "optB86b-vdW", "program": "VASP 6.6.1", "in_general": "The crystal is relaxed with density functional theory in VASP, a plane-wave PAW code, using optB86b-vdW, a nonlocal van der Waals functional, with spin. DFT starts from a learned potential's guess (PET-MAD or PET-OMat) where that lies near the starting structure, and from the starting structure too where the guess goes far. A few collinear magnetic orders are tried wherever a moment survives, and the relaxation keeps the starting symmetry unless such an order lowers it. All this is at 0 K, for perfectly ordered crystals, without zero-point energy, spin–orbit coupling or a Hubbard U. VASP gives the energies, forces and stresses, and our own optimiser moves the atoms and the cell, with the stress corrected for the finite cutoff."}, "structure": {"cell": {"a": 7.362, "b": 8.99, "c": 9.751}, "sites": [["Ba", "4a", 0.2359, 0.1038, 0.473], ["V", "4a", 0.0325, 0.7709, 0.6772], ["V", "4a", 0.2208, 0.4953, 0.4916], ["O", "4a", 0.006, 0.2364, 0.6587], ["O", "4a", 0.0532, 0.5944, 0.5908], ["O", "4a", 0.1007, 0.3791, 0.3939], ["O", "4a", 0.1013, 0.8573, 0.3396], ["O", "4a", 0.1427, 0.6063, 0.0871], ["O", "4a", 0.1563, 0.3762, 0.8875], ["O", "4a", 0.2188, 0.8732, 0.6715], ["H", "4a", 0.0136, 0.8693, 0.2633], ["H", "4a", 0.1529, 0.7576, 0.3289]], "relaxed_in": "optB86b-vdW", "starting_structure": "one from the Crystallography Open Database (Avtamonova et al., Izvestiya Akademii Nauk SSSR, Neorganicheskie Materialy, 1988), to which we added H by geometry", "before_relaxation": {"space_group": "P2_12_12_1", "cell": {"a": 7.412, "b": 9.011, "c": 9.741}, "sites": [["Ba", "4a", 0.2448, 0.0999, 0.4794], ["V", "4a", 0.0343, 0.7667, 0.6771], ["V", "4a", 0.2296, 0.4954, 0.4953], ["O", "4a", 0.0089, 0.2387, 0.6584], ["O", "4a", 0.054, 0.5894, 0.5916], ["O", "4a", 0.118, 0.3785, 0.396], ["O", "4a", 0.125, 0.861, 0.321], ["O", "4a", 0.1341, 0.6052, 0.0925], ["O", "4a", 0.144, 0.3736, 0.8959], ["O", "4a", 0.2213, 0.8639, 0.6709], ["H", "4a", 0.0615, 0.8351, 0.2348], ["H", "4a", 0.1735, 0.7696, 0.3637]]}}, "values": {"volume_Å3_per_atom": 13.44, "density_g_per_cm3": 3.64, "formation_energy_eV_per_atom": -2.349, "band_gap_eV": 3.08, "least_direct_gap_eV": 3.12, "magnetic_order": "none"}, "notes_on_the_results": {"notes": ["Relaxed BaV₂O₆·H₂O: space group P2_12_12_1, 48 atoms in the primitive cell, 13.44 Å³ per atom, 3.64 g/cm³", "Neighbours: Ba has 10 O at 2.75 to 3.00 Å. V1 and V2 have 4 O at 1.65 to 1.80 Å [VO₄ tetrahedron, angles 105 to 114°]. O1, O3, O5 and O7 have 1 V at 1.65 to 1.67 Å and 2 Ba at 2.75 to 2.99 Å. O2 has 2 V at 1.80 Å (138° apart) and 1 Ba at 3.00 Å. O4 has 2 H at 0.98 and 0.99 Å (106° apart) and 1 Ba at 2.75 Å. O6 has 2 V at 1.78 and 1.80 Å (159° apart). H1 and H2 have 1 O at 0.98 to 0.99 Å, and face 1 O at 1.75 to 1.94 Å (O–H···O 145 to 167°). The shortest V–V distance is 3.37 Å and Ba–V 3.53 Å.", "DFT ends in this structure both from the starting structure and from a learned potential's guess.", "Formation energy: −2.349 eV per atom, from bcc Ba (space group Im-3m), bcc V (space group Im-3m), O₂ molecules and H₂ molecules.", "Magnetism: no moments survive from a start with parallel spins.", "Band gap (optB86b-vdW): 3.08 eV, indirect, from Γ to the zone-boundary point k = (0.5, 0.5, 0). The least direct gap is 3.12 eV, at Γ. Here k is in the reciprocal axes of the conventional cell."]}, "run_times": {"this_calculation": ["The learned potential PET-OMat, first guess at the structure, which DFT may not use (48 atoms): 13 s on 4 vCPUs (Intel Xeon).", "VASP, optB86b-vdW single point, 3 runs (48 atoms): from 5.8 min (36 k-points) to 7.0 min (8 k-points, spin-polarised, light settings) on 32 vCPUs (AMD EPYC), summing to 19 min.", "The learned potential PET-OMat, finite-difference Hessian to precondition DFT's relaxation, 2 runs (48 atoms): 16 s each on 4 vCPUs (Intel Xeon).", "VASP, optB86b-vdW relaxation, 2 runs (48 atoms, 8 k-points): 21 min (9 steps) and 29 min (13 steps) on 32 vCPUs (AMD EPYC).", "VASP, optB86b-vdW single point with band energies (48 atoms, 3×3×3 k-mesh, bands at 51 k-points): 22 min on 32 vCPUs (Intel Xeon).", "Together these used 49 vCPU-hours."]}}